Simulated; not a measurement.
{"conductor": "W (bcc)", "boundary": "Σ73 (1 1 12)[1-10] symmetric tilt boundary", "disorientation_deg": 13.4, "series": ["The resistance of grain boundaries in W (bcc): symmetric tilt about [1-10]", "The resistance of the Σ73 (1 1 12)[1-10] symmetric tilt boundary in cubic conductors"], "method": "Landauer transmission at zero bias between two semi-infinite perfect crystals, from plane-wave PAW DFT in our DFT code, in r²SCAN, PBEsol, LAK (the meta-GGA of Lebeda, Aschebrock and Kümmel) and PBEsol+SOC (with spin–orbit coupling), all on one structure. The junction's potential comes from a slab of 208 atoms, with about 15 Å or more of each crystal, k-points that span 38 Å or more, a Gaussian smearing of 0.1 eV and no search for lower electronic states. Each crystal's potential comes from a bulk run of its own. The plane waves fade out smoothly around 330 eV in r²SCAN, 330 eV in PBEsol, 570 eV in LAK and 330 eV in PBEsol+SOC. The conductance per area, G, is averaged over the electrons' energies at 300 K, with the atoms at rest, and is summed over 439 inequivalent k-points in r²SCAN, which the program refined. With G₁ and G₂ the perfect crystals' ballistic conductances, the specific resistance is 1/G − (1/G₁ + 1/G₂)/2, a formula that takes the arriving electrons' directions to be randomised. 1 fΩ m² is 10⁻¹⁵ Ω m². In r²SCAN, PBEsol, LAK and PBEsol+SOC we left out the program's second self-consistent run, at 300 K and on refined k-points.", "structure_found_by": "The clean boundary is flat, ordered and at 0 K. 1,406 trials on interatomic potentials, ranked by the learned potential PET-MAD, proposed its forms. r²SCAN relaxed the best in a periodic bicrystal, whose boundaries are about 13 Å apart, and this is the lowest that ended soundly, or the simplest that ties with it. It was then set between two perfect crystals at r²SCAN's lattice, which were held at the offset of that bicrystal's grains, and r²SCAN relaxed the 25 Å between them again, in a slab with about 7 Å or more of each.", "tests": "On 15 ordered grain boundaries in 11 conductors, 25 Å of each crystal in the slab changed the resistance by at most 0.5%. Relaxing a region about 10 Å thicker around each of those boundaries changed its resistance by at most 2%. As a second code, SIESTA with TBtrans repeated 200 of our smaller ordered boundaries in PBEsol, on the same structures and by the same formula. Of those, 95 had a guest, and 183 were drawn at random. It gave no result on 2 more. Our DFT code's whole resistance differed from SIESTA's by a median 1.3%, and by at most 20%.", "lab_check": "This method missed its lab check. As a share of what measured polycrystals show for each boundary crossed, which is itself uncertain by up to twofold, the median resistance of clean coincidence boundaries was about 90% in Al, 20% in Cu and 20% in Ni. Against less certain measurements it was about 50% in Au and 80% in Mo. Aluminium's coherent twin resisted 9 times as much as in its one measurement, in each of two programs. Earlier studies by this method missed too, as real boundaries in bulk metals resisted more than the calculated ones.", "results": {"r²SCAN": {"specific_resistance_fOhm_m2": 0.796, "conductance_per_fOhm_m2": 0.5185, "perfect_crystal's_ballistic_conductance_per_fOhm_m2": 0.883, "percent_of_channels_reflected": 41.3, "program's_estimate_of_the_k_sum's_error_in_the_conductance_percent": 0.8}, "PBEsol": {"specific_resistance_fOhm_m2": 0.722, "conductance_per_fOhm_m2": 0.5679, "perfect_crystal's_ballistic_conductance_per_fOhm_m2": 0.962, "percent_of_channels_reflected": 41.0, "program's_estimate_of_the_k_sum's_error_in_the_conductance_percent": 0.8}, "LAK": {"specific_resistance_fOhm_m2": 0.942, "conductance_per_fOhm_m2": 0.4489, "perfect_crystal's_ballistic_conductance_per_fOhm_m2": 0.778, "percent_of_channels_reflected": 42.3, "program's_estimate_of_the_k_sum's_error_in_the_conductance_percent": 0.7}, "PBEsol+SOC": {"specific_resistance_fOhm_m2": 0.896, "conductance_per_fOhm_m2": 0.4718, "perfect_crystal's_ballistic_conductance_per_fOhm_m2": 0.817, "percent_of_channels_reflected": 42.2, "program's_estimate_of_the_k_sum's_error_in_the_conductance_percent": 0.8}}, "range_across_methods_as_percent_of_their_mean": 26.3, "resistivity_that_one_such_boundary_across_a_line_every_10_nm_would_add_uOhm_cm": {"r²SCAN": 7.96, "PBEsol": 7.22, "LAK": 9.42, "PBEsol+SOC": 8.96}, "copper_calculated_likewise": {"boundary": "Σ5 (210)[001] symmetric tilt boundary", "specific_resistance_fOhm_m2": {"r²SCAN": 0.142, "PBEsol": 0.14, "LAK": 0.146}, "this_boundary's_over_that": {"r²SCAN": 5.6, "PBEsol": 5.2, "LAK": 6.5}}, "the_boundary": {"about": "In r²SCAN, for the clean boundary in the periodic bicrystal. A bond joins atoms within 3.83 Å. An atom is disturbed if its neighbours lie, as a root mean square, over a tenth of the shortest bond from their places in either grain. The grains are distorted even in their middles, so the bicrystal's two boundaries interact. ", "lattice_constants_A": [3.169, 3.169, 3.169], "energy_J_m2": 2.131, "excess_volume_A3_per_A2": 0.21, "repeat's_area_A2": 60.7, "the_boundary's_plane_is": "a glide plane", "disturbed_atoms_per_nm2": 16.5, "net_bonds_missing_per_nm2": 9.9, "shortest_distances_A": {"bicrystal": {"W–W": 2.6}, "bulk": {"W–W": 2.74}}}, "its_electrons": {"method": "r²SCAN", "percent_reflected_at_0.15_eV_below_the_Fermi_level_at_it_and_0.15_eV_above": [41, 41, 43], "least_and_most_Bader_charge_e": {"between_the_crystals": {"W": [-0.19, 0.07]}, "in_the_lower_crystal": {"W": 0.0}}}, "structure": {"repeat_in_the_plane_A": [[4.4816, 0.0, 0.0], [2.2408, 13.5379, 0.0]], "lower_crystal": {"fills_the_heights_below_A": 0.37, "vectors_A": [[-4.4816, 0.0, 0.0], [-2.2408, -13.5379, 0.0], [2.2408, 2.2254, 0.2623]], "atoms_A": [["W", 4.482, 12.425, 6.271]]}, "atoms_between_A": [["W", 2.241, 4.078, 0.501], ["W", 4.482, 6.299, 0.764], ["W", 2.241, 8.525, 1.015], ["W", 4.482, 10.755, 1.272], ["W", 2.241, 12.986, 1.54], ["W", 2.241, 1.674, 1.815], ["W", 4.482, 3.891, 2.081], ["W", 2.241, 6.11, 2.342], ["W", 4.482, 8.337, 2.585], ["W", 2.241, 10.573, 2.838], ["W", 4.482, 12.811, 3.107], ["W", 4.482, 1.497, 3.401], ["W", 2.241, 3.71, 3.667], ["W", 4.482, 5.921, 3.923], ["W", 2.241, 8.148, 4.153], ["W", 4.482, 10.389, 4.393], ["W", 2.241, 12.632, 4.669], ["W", 2.241, 1.318, 4.978], ["W", 4.482, 3.522, 5.263], ["W", 2.241, 5.726, 5.508], ["W", 4.482, 7.95, 5.72], ["W", 2.241, 10.2, 5.945], ["W", 4.482, 12.455, 6.215], ["W", 4.482, 1.146, 6.578], ["W", 2.241, 3.344, 6.861], ["W", 4.482, 5.535, 7.107], ["W", 2.241, 7.751, 7.287], ["W", 4.482, 10.011, 7.478], ["W", 2.241, 12.28, 7.749], ["W", 2.241, 0.986, 8.156], ["W", 4.482, 3.165, 8.498], ["W", 2.241, 5.34, 8.717], ["W", 4.482, 7.554, 8.853], ["W", 2.241, 9.816, 9.001], ["W", 4.482, 12.115, 9.241], ["W", 4.482, 0.824, 9.776], ["W", 2.241, 2.983, 10.157], ["W", 4.482, 5.15, 10.357], ["W", 2.241, 7.38, 10.429], ["W", 4.482, 9.623, 10.512], ["W", 2.241, 11.934, 10.719], ["W", 2.241, 0.692, 11.393], ["W", 2.241, 5.038, 11.983], ["W", 4.482, 2.772, 11.994], ["W", 4.482, 7.275, 12.01], ["W", 2.241, 9.489, 12.034], ["W", 4.482, 11.72, 12.116], ["W", 2.241, 11.72, 13.492], ["W", 4.482, 9.489, 13.574], ["W", 2.241, 7.275, 13.597], ["W", 2.241, 2.772, 13.613], ["W", 4.482, 5.038, 13.624], ["W", 4.482, 0.692, 14.215], ["W", 4.482, 11.934, 14.889], ["W", 2.241, 9.623, 15.096], ["W", 4.482, 7.38, 15.178], ["W", 2.241, 5.15, 15.25], ["W", 4.482, 2.983, 15.451], ["W", 2.241, 0.824, 15.832], ["W", 2.241, 12.115, 16.366], ["W", 4.482, 9.816, 16.606], ["W", 2.241, 7.554, 16.754], ["W", 4.482, 5.34, 16.891], ["W", 2.241, 3.165, 17.11], ["W", 4.482, 0.986, 17.451], ["W", 4.482, 12.28, 17.859], ["W", 2.241, 10.011, 18.129], ["W", 4.482, 7.751, 18.321], ["W", 2.241, 5.535, 18.501], ["W", 4.482, 3.344, 18.747], ["W", 2.241, 1.146, 19.029], ["W", 2.241, 12.455, 19.392], ["W", 4.482, 10.2, 19.663], ["W", 2.241, 7.95, 19.887], ["W", 4.482, 5.726, 20.1], ["W", 2.241, 3.522, 20.344], ["W", 4.482, 1.318, 20.63], ["W", 4.482, 12.632, 20.939], ["W", 2.241, 10.389, 21.214], ["W", 4.482, 8.148, 21.454], ["W", 2.241, 5.921, 21.685], ["W", 4.482, 3.71, 21.941], ["W", 2.241, 1.497, 22.207], ["W", 2.241, 12.811, 22.501], ["W", 4.482, 10.573, 22.769], ["W", 2.241, 8.337, 23.023], ["W", 4.482, 6.11, 23.265], ["W", 2.241, 3.891, 23.526], ["W", 4.482, 1.674, 23.793], ["W", 4.482, 12.986, 24.067], ["W", 2.241, 10.755, 24.335], ["W", 4.482, 8.525, 24.593], ["W", 2.241, 6.299, 24.843], ["W", 4.482, 4.078, 25.107]], "upper_crystal": {"fills_the_heights_above_A": 25.238, "vectors_A": [[4.4816, 0.0, 0.0], [2.2408, 13.5379, 0.0], [-2.2408, -2.2254, 0.2623]], "atoms_A": [["W", 2.241, 1.113, 19.074]]}}, "run_times": ["r²SCAN relaxation between two leads, in our DFT code (148 atoms): 21 s on one H100.", "r²SCAN transmission in our DFT code (208 atoms): 210 s on one H100.", "PBEsol transmission in our DFT code (208 atoms): 185 s on one H100.", "LAK transmission in our DFT code (208 atoms): 228 s on one H100.", "PBEsol+SOC transmission in our DFT code (208 atoms): 912 s on one H100."]}